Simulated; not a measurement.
{"material": "amorphous SiO₂/largely crystalline HfO₂ with an oxide layer of 75% Ge and 25% Dy", "family": "dipole layers between amorphous silica and largely crystalline hafnia", "design": {"dopant": "Dy", "codopant": "Ge", "share": 75}, "added_cations_1e14_per_cm2": {"Dy": 1.81, "Ge": 5.44}, "method": "Learned potentials made this structure. NEP89 quenched the two films, and PET-MAD relaxed them, and then, with every mass set to 25 u, melted the middle of the stack at 5000 K, held it at 3200 K for 4.5 ps, cooled it to 1400 K in 9 ps and then to 100 K, and relaxed it. r²SCAN in our DFT code at 500 eV (PAW, Γ point, dipole correction) then relaxed it for up to 12 steps, towards 0.12 eV/Å. Atoms tagged 0 stayed where the potentials put them, and those tagged 2 moved as one body. The undoped stacks' and crystalline oxides' values were calculated beforehand in our DFT code, with the same PAW files. A threshold shift is the vacuum step of a blank, which is the same stack with a layer of HfO₂, less this stack's. The learned potential is poor for open 4f shells, so it melted Y in place of Dy, and only the DFT relaxation tells the two apart. There Dy is trivalent, with its 4f electrons held in the core, so their levels are left out of the gap.", "check_against_measurements": "This method missed its check: for six elements, differences between mean shifts were 0.32 V off, where 0.25 was allowed and predicting no change gives 0.44. That supports a large change's direction, and not its size. The other quantities are unchecked. Measured with Dy alone, in other stacks: about −0.25 V from a 1 nm cap, of which an unknown share reached the interface (Van Elshocht et al., Journal of Vacuum Science and Technology B 27, 209, 2009). No measured shift was compared for Ge.", "limits": "There is no silicon channel, gate metal or fixed charge, and the layer was put at the interface by hand. The potentials have no explicit long-range electrostatics. PET-MAD's energies favour large dipoles more than r²SCAN's do, so it probably exaggerates differences between layers. The slab's free faces can set its gap. The melt's height is fixed by an assumed volume for each oxide, which the added thickness mostly repeats.", "note": "This is one small glass. Its step scatters from glass to glass by 0.6 to 1.2 V, depending on the layer, so only the mean of many is a prediction. A state's shares are as our DFT code divides it among the atoms, and another division would give other shares.", "caution": "Some of these results are doubtful; see the notes after them.", "zero_of_the_shifts": "The blank only adds HfO₂ to HfO₂, which should shift nothing, yet its vacuum step lies 0.26 ± 0.05 V from that of the stack with no layer, for an unknown cause. So the zero of these shifts is unsure by about that much, and those from the blank were mostly more negative than the measured ones. This layer's mean shift is negative from the blank and positive from the stack with no layer, so the calculation doesn't show which way it moves a threshold.", "threshold_shift_of_all_cells_V": {"mean": -0.14, "standard_error": 0.072, "cells": 127, "mean_from_the_stack_with_no_layer": 0.128}, "r2SCAN": {"vacuum_step_hafnia_less_silica_eV": -0.841, "slab_gap_eV": 3.492, "highest_filled_state_shares": {"O": 0.94, "Si": 0.0, "Hf": 0.04, "Ge": 0.01, "Dy": 0.0}, "lowest_empty_state_shares": {"O": 0.63, "Si": 0.08, "Hf": 0.07, "Ge": 0.19, "Dy": 0.03}, "threshold_shift_V": -0.839, "largest_force_left_eV_per_angstrom": 0.083, "dopants": {"Dy": {"effective_coordination_number": 4.96, "oxygen_bond_angstrom": 2.254, "share_of_its_oxygens_on_Si": 0.36, "share_of_its_oxygens_on_Hf": 0.64}, "Ge": {"effective_coordination_number": 4.21, "oxygen_bond_angstrom": 1.781, "share_of_its_oxygens_on_Si": 0.26, "share_of_its_oxygens_on_Hf": 0.61}}, "Si_O_Si_bridges": 42, "oxygens_on_one_Si": 12, "O_O_bonds": 0}, "structure_from_the_learned_potentials": {"cell_angstrom": [10.5, 10.5, 29.0], "elements": "O O Si O O Si O Si Si O O O Si O O O O O O O O O O Si O O O O O Si Si O Si Si O O O O Si O O O O Si Si O Si Si Si O O Si Si O Si O O O Si O O O Si O Si O O Si O O O Si O O Hf O O O Hf O Hf O O O O O O Hf O O Hf O O O O O Hf O Hf O Hf O Hf O Hf Hf O Hf Hf Hf O Hf O O Hf O O Hf O Hf O Hf O O O O O O O O Hf Hf O Hf O O O O Hf O Hf O O O Ge O Ge O O O Ge O O Dy O Dy O Ge O Ge O Ge O O O O O", "tags": "10111001000001111011110001100110010111100010001010000010110100100001101012122121121112211211112112221122221222212121212211221221111211122221121211111111111111111111111", "positions_angstrom": [[6.936, 6.725, 11.056], [4.267, 9.809, 8.619], [2.169, 1.292, 11.018], [3.158, 1.745, 12.23], [0.713, 1.922, 11.397], [1.011, 0.326, 6.572], [6.202, 9.382, 6.699], [6.655, 10.392, 11.572], [4.406, 6.244, 7.041], [1.91, 1.123, 5.47], [3.037, 5.492, 7.431], [6.726, 3.792, 5.011], [10.164, 8.204, 6.459], [1.181, 6.526, 9.706], [7.259, 0.565, 12.908], [5.23, 1.868, 14.087], [8.649, 2.761, 11.329], [7.624, 4.59, 7.429], [2.145, 10.167, 10.579], [5.19, 9.652, 11.832], [4.54, 4.401, 12.756], [2.95, 1.599, 9.6], [8.337, 10.475, 7.689], [10.288, 6.881, 9.001], [7.386, 8.302, 8.738], [1.878, 4.016, 9.178], [7.702, 9.261, 11.097], [5.408, 3.419, 7.293], [9.9, 5.67, 7.995], [4.441, 8.705, 12.947], [2.009, 6.44, 17.012], [10.489, 1.35, 7.277], [3.357, 1.663, 5.997], [1.478, 5.074, 10.315], [8.288, 2.269, 6.358], [0.21, 4.475, 11.112], [2.691, 5.404, 11.322], [2.776, 5.797, 13.99], [7.757, 7.847, 10.264], [9.252, 4.658, 5.507], [2.946, 2.609, 7.278], [0.332, 9.541, 5.846], [4.551, 7.038, 12.511], [2.288, 4.052, 7.607], [7.985, 3.82, 6.039], [8.599, 2.178, 8.993], [7.56, 2.452, 10.174], [4.647, 9.438, 7.078], [2.853, 0.019, 9.092], [0.233, 6.815, 5.824], [1.908, 10.267, 7.796], [6.268, 4.406, 8.282], [8.918, 1.454, 7.596], [4.84, 5.424, 5.675], [3.193, 4.758, 15.191], [10.433, 8.205, 8.073], [1.664, 0.378, 15.539], [6.586, 3.709, 9.728], [7.622, 9.087, 7.353], [9.262, 7.231, 10.183], [4.16, 0.255, 6.225], [5.475, 5.844, 8.249], [10.148, 3.119, 11.814], [4.175, 7.852, 6.831], [10.364, 5.351, 6.463], [8.543, 8.26, 6.3], [1.026, 4.237, 6.606], [3.563, 5.733, 12.589], [7.68, 7.113, 14.39], [4.233, 2.712, 5.081], [6.599, 1.173, 10.525], [5.255, 3.833, 5.696], [3.398, 6.356, 17.849], [6.786, 0.734, 23.928], [4.598, 0.716, 18.403], [6.789, 4.233, 23.938], [1.534, 0.732, 23.929], [8.068, 3.809, 19.813], [2.83, 9.474, 23.56], [2.933, 4.232, 19.525], [7.285, 5.65, 19.893], [9.556, 2.481, 22.169], [5.699, 0.839, 20.36], [8.627, 9.55, 18.434], [5.006, 0.199, 16.416], [9.227, 7.733, 23.981], [6.834, 5.98, 21.977], [1.716, 2.15, 16.341], [4.652, 4.772, 15.792], [6.83, 9.483, 21.971], [1.814, 5.936, 19.93], [2.963, 0.869, 19.823], [3.018, 7.623, 20.047], [5.668, 4.177, 20.341], [6.835, 2.49, 21.975], [0.728, 2.013, 18.155], [9.824, 0.65, 18.786], [1.582, 5.978, 21.977], [2.832, 2.477, 23.563], [6.786, 7.734, 23.93], [7.197, 9.543, 19.934], [6.101, 5.854, 18.223], [8.082, 9.48, 23.555], [4.302, 9.476, 22.169], [0.168, 0.731, 22.455], [8.083, 2.479, 23.559], [3.345, 2.303, 17.528], [8.083, 5.98, 23.562], [2.831, 5.975, 23.564], [0.168, 7.73, 22.456], [3.976, 7.727, 23.987], [7.506, 6.261, 16.636], [3.98, 4.226, 23.989], [8.226, 4.755, 15.55], [5.416, 7.728, 22.459], [0.435, 7.655, 20.328], [4.305, 5.978, 22.176], [1.556, 9.117, 14.725], [1.534, 7.727, 23.932], [0.171, 4.231, 22.459], [0.565, 4.25, 20.362], [2.029, 9.446, 19.828], [9.227, 0.728, 23.98], [9.554, 9.482, 22.164], [0.032, 3.039, 15.925], [3.975, 0.722, 23.982], [1.585, 2.487, 21.976], [9.047, 7.652, 16.529], [2.87, 8.984, 13.234], [3.421, 9.392, 18.316], [4.694, 7.826, 18.619], [5.422, 4.23, 22.463], [5.886, 9.562, 18.518], [1.786, 2.591, 19.859], [0.579, 9.504, 18.43], [4.307, 2.48, 22.176], [1.581, 9.478, 21.973], [9.23, 4.228, 23.983], [5.416, 0.728, 22.457], [5.702, 7.726, 20.324], [9.666, 7.781, 18.667], [1.538, 4.23, 23.937], [8.213, 7.688, 20.083], [9.555, 5.98, 22.173], [8.662, 8.461, 14.991], [8.122, 1.068, 19.815], [9.179, 3.413, 14.955], [7.073, 3.684, 13.092], [5.944, 7.794, 16.69], [5.936, 2.375, 18.412], [6.955, 2.083, 13.732], [10.03, 3.461, 13.384], [10.164, 8.891, 14.227], [4.631, 4.162, 18.1], [5.241, 8.798, 14.312], [6.723, 5.765, 12.915], [8.107, 2.019, 15.036], [6.853, 2.496, 20.013], [1.904, 7.674, 15.993], [3.998, 2.763, 13.328], [2.823, 3.21, 14.617], [5.922, 9.366, 15.84], [7.599, 9.778, 15.427], [2.0, 4.962, 16.277], [0.416, 0.757, 20.39], [8.612, 6.007, 18.282], [0.845, 6.439, 18.128]]}, "structure_after_r2SCAN": {"cell_angstrom": [10.5, 10.5, 29.0], "elements": "O O Si O O Si O Si Si O O O Si O O O O O O O O O O Si O O O O O Si Si O Si Si O O O O Si O O O O Si Si O Si Si Si O O Si Si O Si O O O Si O O O Si O Si O O Si O O O Si O O Hf O O O Hf O Hf O O O O O O Hf O O Hf O O O O O Hf O Hf O Hf O Hf O Hf Hf O Hf Hf Hf O Hf O O Hf O O Hf O Hf O Hf O O O O O O O O Hf Hf O Hf O O O O Hf O Hf O O O Ge O Ge O O O Ge O O Dy O Dy O Ge O Ge O Ge O O O O O", "tags": "10111001000001111011110001100110010111100010001010000010110100100001101012122121121112211211112112221122221222212121212211221221111211122221121211111111111111111111111", "positions_angstrom": [[7.048, 6.935, 11.241], [4.267, 9.809, 8.619], [2.174, 1.22, 11.027], [3.115, 1.604, 12.294], [0.719, 1.878, 11.321], [1.011, 0.326, 6.572], [6.202, 9.382, 6.699], [6.897, 10.471, 11.619], [4.406, 6.244, 7.041], [1.91, 1.123, 5.47], [3.037, 5.492, 7.431], [6.726, 3.792, 5.011], [10.164, 8.204, 6.459], [1.187, 6.517, 9.693], [7.611, 0.677, 12.88], [5.455, 1.724, 13.856], [8.69, 2.87, 11.333], [7.624, 4.59, 7.429], [2.144, 10.108, 10.563], [5.509, 9.62, 11.945], [4.624, 4.194, 12.509], [2.98, 1.563, 9.627], [8.337, 10.475, 7.689], [10.288, 6.881, 9.001], [7.386, 8.302, 8.738], [1.916, 4.026, 9.189], [7.938, 9.416, 10.988], [5.408, 3.419, 7.293], [9.9, 5.67, 7.995], [4.862, 8.527, 12.974], [2.626, 6.224, 17.133], [10.489, 1.35, 7.277], [3.357, 1.663, 5.997], [1.522, 5.087, 10.336], [8.288, 2.269, 6.358], [0.288, 4.466, 11.166], [2.717, 5.454, 11.348], [3.137, 5.618, 14.027], [7.833, 7.945, 10.285], [9.252, 4.658, 5.507], [2.946, 2.609, 7.278], [0.332, 9.541, 5.846], [4.716, 6.91, 12.434], [2.288, 4.052, 7.607], [7.985, 3.82, 6.039], [8.599, 2.178, 8.993], [7.599, 2.513, 10.193], [4.647, 9.438, 7.078], [2.855, -0.003, 9.096], [0.233, 6.815, 5.824], [1.908, 10.267, 7.796], [6.268, 4.406, 8.282], [8.918, 1.454, 7.596], [4.84, 5.424, 5.675], [3.638, 4.589, 15.201], [10.433, 8.205, 8.073], [2.228, 0.202, 15.796], [6.608, 3.744, 9.727], [7.622, 9.087, 7.353], [9.283, 7.225, 10.18], [4.16, 0.255, 6.225], [5.475, 5.844, 8.249], [10.22, 3.092, 11.822], [4.175, 7.852, 6.831], [10.364, 5.351, 6.463], [8.543, 8.26, 6.3], [1.026, 4.237, 6.606], [3.746, 5.593, 12.531], [8.368, 6.851, 14.518], [4.233, 2.712, 5.081], [6.642, 1.255, 10.605], [5.255, 3.833, 5.696], [4.034, 6.116, 17.926], [7.505, 0.519, 24.021], [5.227, 0.485, 18.389], [7.508, 4.019, 24.031], [2.254, 0.517, 24.021], [8.713, 3.636, 19.87], [3.55, 9.26, 23.652], [3.624, 4.011, 19.574], [7.94, 5.482, 19.982], [10.275, 2.267, 22.262], [6.387, 0.596, 20.43], [9.303, 9.375, 18.559], [5.524, -0.152, 16.342], [9.947, 7.519, 24.073], [7.553, 5.766, 22.069], [2.264, 2.017, 16.436], [5.122, 4.628, 15.728], [7.55, 9.269, 22.064], [2.522, 5.729, 20.029], [3.647, 0.673, 19.833], [3.72, 7.407, 20.13], [6.334, 3.95, 20.417], [7.554, 2.275, 22.067], [1.36, 1.917, 18.269], [10.508, 0.478, 18.878], [2.302, 5.763, 22.069], [3.552, 2.263, 23.655], [7.506, 7.52, 24.022], [7.838, 9.384, 20.0], [6.745, 5.649, 18.296], [8.802, 9.266, 23.647], [5.022, 9.262, 22.262], [0.888, 0.517, 22.547], [8.802, 2.265, 23.651], [4.006, 2.086, 17.498], [8.802, 5.766, 23.654], [3.551, 5.761, 23.656], [0.887, 7.516, 22.548], [4.695, 7.513, 24.079], [8.176, 6.078, 16.764], [4.7, 4.011, 24.081], [8.843, 4.514, 15.826], [6.136, 7.513, 22.551], [1.152, 7.476, 20.426], [5.024, 5.763, 22.268], [2.123, 8.968, 14.958], [2.254, 7.513, 24.024], [0.891, 4.016, 22.552], [1.278, 4.05, 20.462], [2.702, 9.234, 19.913], [9.947, 0.513, 24.072], [10.274, 9.267, 22.256], [0.435, 2.528, 15.88], [4.695, 0.508, 24.074], [2.304, 2.273, 22.068], [9.686, 7.521, 16.648], [3.39, 8.949, 13.459], [4.077, 9.159, 18.394], [5.363, 7.6, 18.688], [6.141, 4.015, 22.555], [6.552, 9.344, 18.537], [2.47, 2.398, 19.966], [1.254, 9.321, 18.517], [5.027, 2.266, 22.268], [2.3, 9.264, 22.065], [9.95, 4.014, 24.075], [6.136, 0.513, 22.549], [6.392, 7.5, 20.382], [10.33, 7.608, 18.804], [2.258, 4.016, 24.03], [8.896, 7.52, 20.21], [10.275, 5.766, 22.265], [9.285, 8.255, 15.084], [8.794, 0.906, 19.875], [9.559, 3.132, 15.066], [7.225, 3.844, 13.282], [6.533, 7.539, 16.695], [6.564, 2.146, 18.48], [7.175, 2.172, 13.733], [10.201, 3.294, 13.413], [10.776, 8.74, 14.344], [5.275, 3.936, 18.112], [5.898, 8.277, 14.194], [6.935, 5.964, 13.13], [8.241, 1.972, 15.098], [7.509, 2.311, 20.084], [2.533, 7.467, 16.13], [4.159, 2.617, 13.208], [3.191, 3.062, 14.656], [6.48, 9.049, 15.761], [8.132, 9.538, 15.34], [2.512, 4.754, 16.376], [1.112, 0.55, 20.471], [9.276, 5.847, 18.408], [1.488, 6.236, 18.264]]}, "notes_on_the_results": {"known_limit": "Where our DFT code holds a lanthanide's 4f shell in the core, it uses pslibrary's PAW files with an added f projector. That projector was set by agreement with VASP, so a repeat in VASP isn't wholly independent. "}, "run_times": ["melt and quench of 2 cells with the learned potential PET-MAD, 64 runs (167 atoms): 2,056 to 4,812 s each on 4 vCPUs (AMD EPYC, Intel Xeon).", "r²SCAN relaxation in our DFT code, 127 runs (167 atoms): 103 to 2,742 s each on 16 vCPUs (AMD EPYC, Intel Xeon).", "HSE06 single point in our DFT code, 4 runs (167 atoms): 572 to 2,752 s each on 16 vCPUs (AMD EPYC, Intel Xeon)."]}